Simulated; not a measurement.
{"formula": "SrCaNi3", "space_group": "P3m1", "property": "magnetic moments under pressure", "method": {"name": "r²SCAN+rVV10, from cells of slightly less and more volume with the shape and atoms relaxed, at 0 K", "program": "dft", "known_error": "In our tests of r²SCAN on three strongly magnetic metals, the net moment's fall with pressure was within 12% of the measured one in two of them, but three times too small in YFe₂, and in 29 crystals whose d ln m/d ln V was 1 or more, another meta-GGA found no magnetic order in half, and typically differed by a factor of two in the rest."}, "notes": ["Its molecules, chains or layers are only weakly bound to one another, so the modulus, and any slope per GPa, is rough."], "caution": "The crystal's structure or ground state is in some doubt; see the notes after the results.", "values": {"log_moment_slope_with_log_volume": 2.02, "hydrostatic_bulk_modulus_GPa": 39.0}, "structure": {"cell": {"a": 4.02, "c": 8.318}, "sites": [["Sr", "1a", 0, 0, 0], ["Ca", "1b", "1/3", "2/3", 0.4392], ["Ni", "1a", 0, 0, 0.6663], ["Ni", "1b", "1/3", "2/3", 0.7533], ["Ni", "1c", "2/3", "1/3", 0.7067]], "relaxed_in": "r²SCAN+rVV10", "starting_structure": "a calculated one from the Open Quantum Materials Database"}, "ground_state": {"method": "r²SCAN+rVV10", "program": "dft", "energy_above_hull_meV_per_atom": 43, "magnetic_order": "ferromagnetic", "kind_of_order_is_decided_in_this_method": false}, "notes_on_the_results": {"notes": ["With 2% less and more volume (steps of 0.02 in ln V), and the shape and atoms relaxed, in the same magnetic order, the pressure changes by +0.82 and −0.74 GPa, which is a bulk modulus of 39.0 GPa. Each 1% of volume changes a by 0.19% and c by 0.62%.", "The integral of the spin density's size, which is 0.23 μB per atom, changes by −4.33% when squeezed and by +3.77% when stretched, so d ln m/d ln V is 2.02. The net moment changes by −0.024 and +0.018 μB per formula unit.", "The remaining notes are on the crystal's structure and ground state.", "The magnetic order is undecided, since the lowest states are too close to rank with confidence. DFT often gives a metal weak moments that the real one lacks, so this one's may not be real."]}, "run_times": {"this_property": ["r²SCAN+rVV10 relaxation in a fixed cell, 5 runs (5 atoms, 882 k-points, spin-polarised): from 26 s (1 step) to 71 s (4 steps) on 16 vCPUs (Intel Xeon), summing to 3.9 min."]}}